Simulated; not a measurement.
{"property": "formation energy and charge levels of a defect in a 2D semiconductor or insulator", "host": "monolayer TiS₃ (ZrSe₃ type)", "formula": "TiS3", "defect": "N on an inner site of S", "symbol": "N_S(inner)", "series": ["Atoms on an inner site of S, in monolayer TiS₃, with what is put in changing", "Monolayers with N on the site of an anion, with the host changing"], "method": "Plane-wave PAW DFT in our DFT code, on a free-standing monolayer that repeats only in its plane, with no symmetry and no vibrations. r²SCAN+rVV10 made 89 rough relaxations in a cell of 64 sites at one k-point, from different sites, remade bonds, random moves and net spins, and from the lowest neutral shapes among 120 relaxations in the learned potential PET-MAD and in another. r²SCAN+rVV10 relaxed the lowest few at each charge in the main cell of 192 sites at Γ, and HSE06, which has no dispersion here, relaxed the lowest few of those, and each charge's shape at the next. r²SCAN+rVV10 also tried HSE06's lowest. rev-vdW-DF2 relaxed only r²SCAN+rVV10's lowest, or failing that HSE06's. Each of these three functionals has its own lattice, which is held. Forces were brought under 0.025 eV/Å. The charges from −2 to +2 were tried. The screened hybrid is a single point on HSE06's structure. It is r²SCAN with a share of exact exchange that follows the sheet's calculated screening, from 8% at short range to 100% at long range. Spin–orbit coupling is only in the values that name it, which are single points with any moment along the normal. Each listed charge's lowest state in the main cell was tested by our DFT code's search for lower electronic states. A charged cell is corrected to a lone defect by our own form of the dielectric-slab correction (after Komsa and others, Phys. Rev. X 4, 031044), with r²SCAN+rVV10's static polarisabilities and the far atoms' potentials.", "lab_check_and_known_error": "This kind missed its lab check for levels, sites and ionisation energies, and passed it for the type of doping. The levels were measured by tunnelling in Mo and W dichalcogenides on substrates, while these sheets are free, and are themselves uncertain by 0.1 to 0.35 eV. With spin–orbit shifts added, HSE06's one-electron levels missed 21 measured depths by 0.30 eV on average (14% of the gap, against a mark of 10%), mostly by being shallower, and ordered 87% of clearly different pairs rightly. Its charge transition levels missed 12 by 0.29 eV (15%), the screened hybrid's by 0.27 (14%), and both ordered only 55% rightly. HSE06 had the measured type of doping in 24 of 26 cases, and the site, shape or spin in 10 of 14, some of them measured on thicker crystals, and two hosts' ionisation energies missed by 3% on average. Before doubtful measurements were set aside those were 25 of 29, 10 of 15 and, for three hosts, 6%. No formation energy was checked against a measurement. In r²SCAN+rVV10, and mostly in Mo and W dichalcogenides, a cell about twice as large moved formation energies and levels by 0.02 eV on average (under 1% of the mean energy or gap), though a shallow carrier's can move by 0.2. In that functional VASP repeated 49 formation energies to 0.02 eV on average (0.7% of their mean size), and 99 levels to under 0.01 eV (0.3% of the gap). In 59 cases from across this kind, a search with three times the starts found an HSE06 state that was over 0.1 eV lower (4% of a typical gap) at 10 of 195 charges, by up to 0.85 eV, though at none in a Mo or W dichalcogenide.", "definitions": "A defect counts as named while its guests stay near their sites and no other atom leaves its own by most of a bond. Other defects of the same atoms, such as swaps, weren't searched in full. Charge transition levels are thermodynamic, between the lowest shapes and spins found at each charge, and include the weakly screened energy of charging a sheet in vacuum. Of the band gaps, only the screened hybrid's and G₀W₀'s have that energy too, so a level just beyond another method's edge (a negative depth) can be inside a free sheet's gap. The screened hybrid's depths can be a few tenths of an eV too large, as its gap is mostly wider than G₀W₀'s and lacks spin–orbit coupling. A substrate or a dielectric would narrow the gap, and make donors and acceptors shallower. A carrier spreads over the cell if its mean weight on the outer half of the atoms is over 60% of that on all. A charge that is only such a carrier isn't counted, and a method that doesn't hold a charge has no value for its levels. A defect that is positive at mid-gap acts as a donor, and one that is negative as an acceptor, while a neutral one may still be a deep trap. There two charges are given where a level lies within 0.1 eV, and a neutral defect's spread carrier counts as given up. The screening length is 2π times the in-plane polarisability. One-electron levels are Kohn–Sham eigenvalues above that method's valence band, aligned by the far atoms with no charge correction. They're among the ten bands on either side of the last filled one, less those that spread over the cell. Without spin or spin–orbit coupling each holds two electrons. HSE06's solid reservoirs have r²SCAN+rVV10's cells, which are scaled to its own minimum unless they hold layers, chains or molecules. In a limit that is rich in one of the host's elements, the monolayer sets the other's, and no further compound is considered. A method in which the monolayer is unstable against its elements has no such limits. Heights count from the bent sheet, and nearest atoms are in Å from the defect's middle, with z along the normal. Moments are Hirshfeld's. A small v is a vacancy.", "notes": ["N_S(inner)(+1) is counted, in r²SCAN+rVV10 and the runs that start from it, with another shape. There: One N lies 0.30 Å inwards and 0.27 Å sideways from a site of S, with 3 Ti at 1.76, 2.03 and 2.43 Å. From it, that site's other neighbours are 1 Ti at 3.05 Å. Of the host's atoms, these have drawn together: Ti–Ti from 3.40 to 2.93 Å, Ti–Ti from 4.03 to 3.37 Å and Ti–Ti from 4.03 to 3.67 Å. Of the host's atoms, these have drawn apart: S–Ti from 2.49 to 3.72 Å and S–Ti from 2.49 to 3.74 Å.", "N_S(inner)(-1) is counted, in r²SCAN+rVV10 and the runs that start from it, with another shape. There: One N lies 0.25 Å inwards and 0.21 Å sideways from a site of S, with 3 Ti at 1.88 (×2) and 2.39 Å. From it, that site's other neighbours are 1 Ti at 3.01 Å. Of the host's atoms, these have drawn together: Ti–Ti from 3.40 to 2.90 Å, Ti–Ti from 4.03 to 3.48 Å and Ti–Ti from 4.03 to 3.51 Å. Of the host's atoms, these have drawn apart: S–Ti from 2.49 to 3.34 Å and S–Ti from 2.49 to 3.37 Å.", "At the charge +2, r²SCAN+rVV10 didn't hold a further hole at the defect.", "At the charge -2, r²SCAN+rVV10 didn't hold a further electron at the defect.", "In HSE06 the charge +1 is stable over less than 0.15 eV, which is within the method's error."], "host_values": {"lattice_constants_Å": {"HSE06": [3.395, 5.007], "r²SCAN+rVV10": [3.401, 5.007], "rev-vdW-DF2": [3.396, 4.993]}, "bonds_in_HSE06_Å": {"S–S": [2.03], "Ti–S": [2.44, 2.47, 2.66]}, "band_gap_eV": {"HSE06": 1.09, "screened hybrid": 1.51, "r²SCAN+rVV10": 0.52, "rev-vdW-DF2": 0.3, "r²SCAN+rVV10 with spin–orbit coupling": 0.52, "G₀W₀ from r²SCAN, on HSE06's structure": 1.37}, "valence_band_from_the_vacuum_eV": {"HSE06": -5.76, "screened hybrid": -6.03, "r²SCAN+rVV10": -5.59, "rev-vdW-DF2": -5.58, "r²SCAN+rVV10 with spin–orbit coupling": -5.59}, "static_screening_length_in_r²SCAN+rVV10_Å": 69.6, "formation_energy_eV_per_formula_unit": {"HSE06": -4.48, "r²SCAN+rVV10": -4.47, "rev-vdW-DF2": -4.16}}, "formation_energy_when_neutral_eV": {"from N₂ gas and α-S": {"HSE06": 2.64, "r²SCAN+rVV10": 2.39, "rev-vdW-DF2": 2.31}, "on the two limits": "They are lower bounds, since a guest's own compounds with the host's elements may form first, which can raise them by several eV.", "Ti-rich, with N from N₂ gas": {"HSE06": 1.14, "r²SCAN+rVV10": 0.9, "rev-vdW-DF2": 0.92}, "S-rich, with N from N₂ gas": {"HSE06": 2.64, "r²SCAN+rVV10": 2.39, "rev-vdW-DF2": 2.31}}, "charge_with_the_Fermi_level_at_mid_gap": {"HSE06": "0", "screened hybrid": "0", "r²SCAN+rVV10": "0", "rev-vdW-DF2": "0"}, "charges_stable_within_the_gap": {"HSE06": [1, 0, -1], "screened hybrid": [1, 0, -1]}, "charge_transition_levels": [{"transition": "(+1/0)", "caution": "Some of these results are doubtful; see the notes after them.", "from_the_vacuum_eV": {"HSE06": -5.64, "screened hybrid": -5.83, "r²SCAN+rVV10": -5.94, "rev-vdW-DF2": -5.92, "r²SCAN+rVV10 with spin–orbit coupling": -5.93}, "above_the_valence_band_eV": {"HSE06": 0.13, "screened hybrid": 0.2, "r²SCAN+rVV10": -0.35, "rev-vdW-DF2": -0.34, "r²SCAN+rVV10 with spin–orbit coupling": -0.35}, "below_the_conduction_band_eV": {"HSE06": 0.96, "screened hybrid": 1.31, "r²SCAN+rVV10": 0.87, "rev-vdW-DF2": 0.64, "r²SCAN+rVV10 with spin–orbit coupling": 0.87}, "notes_on_the_results": {"caution": ["At the charge +1, r²SCAN+rVV10 has another shape or spin than HSE06, and rev-vdW-DF2 starts from that."]}}, {"transition": "(0/-1)", "caution": "Some of these results are doubtful; see the notes after them.", "from_the_vacuum_eV": {"HSE06": -5.12, "screened hybrid": -5.13, "r²SCAN+rVV10": -5.12, "rev-vdW-DF2": -5.2, "r²SCAN+rVV10 with spin–orbit coupling": -5.12}, "above_the_valence_band_eV": {"HSE06": 0.65, "screened hybrid": 0.9, "r²SCAN+rVV10": 0.47, "rev-vdW-DF2": 0.38, "r²SCAN+rVV10 with spin–orbit coupling": 0.46}, "below_the_conduction_band_eV": {"HSE06": 0.45, "screened hybrid": 0.61, "r²SCAN+rVV10": 0.05, "rev-vdW-DF2": -0.08, "r²SCAN+rVV10 with spin–orbit coupling": 0.05}, "notes_on_the_results": {"caution": ["At the charge -1, r²SCAN+rVV10 has another shape or spin than HSE06, and rev-vdW-DF2 starts from that."]}}], "agreement_of_the_methods": "HSE06, r²SCAN+rVV10 and rev-vdW-DF2 agree on the sign of the formation energy from the elements, and span 0.33 eV, or 13% of the largest. HSE06, screened hybrid, r²SCAN+rVV10 and rev-vdW-DF2 agree on its charge at mid-gap. From the vacuum, the 4 functionals' (+1/0) levels span 0.30 eV, or 27% of HSE06's gap. From the vacuum, the 4 functionals' (0/-1) levels span 0.08 eV, or 7% of HSE06's gap.", "states": [{"charge": 1, "method": "HSE06", "net_spin_μB": 0, "structure": "One S lies 0.61 Å outwards and 1.09 Å sideways from a site of S, with 2 S at 2.03 and 2.07 Å and 1 Ti at 2.52 Å. From it, that site's other neighbours are 1 Ti at 4.19 Å. One N lies 0.33 Å inwards and 0.35 Å sideways from a site of S, with 3 Ti at 1.75, 1.99 and 2.33 Å. From it, that site's other neighbours are 1 Ti at 3.25 Å. One S lies 1.49 Å outwards and 0.87 Å sideways from a site of S, with 2 S at 2.06 Å. From it, that site's other neighbours are 2 Ti at 3.39 and 4.02 Å. Of the host's atoms, these have drawn together: Ti–Ti from 3.40 to 2.91 Å, Ti–Ti from 4.02 to 3.33 Å and Ti–Ti from 4.02 to 3.64 Å. Of the host's atoms, these have drawn apart: S–Ti from 2.47 to 3.02 Å.", "Bader_charges_e": ["S -0.06", "N -1.35", "S +0.03"], "one_electron_levels_in_the_gap_eV": {"HSE06": [], "r²SCAN+rVV10 with spin–orbit coupling": ["0.31 (×2): empty"]}, "charge_correction_eV": 0.71, "nearest_atoms": ["S 0.33 0.28 -3.37", "N -4.31 -0.43 0.14", "S 2.09 -0.40 -4.24", "S -0.68 -1.38 -2.80", "Ti -2.90 -0.64 -0.88", "S 2.69 -1.53 -2.63", "Ti -5.79 -0.61 -1.18", "Ti -4.17 1.67 1.15", "Ti 0.85 -0.67 -1.09", "Ti 4.55 -0.72 -1.08", "S -5.91 1.85 -0.49", "Ti -4.16 -3.43 1.37", "S 2.65 3.18 -2.79", "S -0.77 3.26 -2.85", "S -2.37 1.78 -0.50", "S -4.09 0.29 -2.82", "S -4.17 -1.72 -2.63", "S -2.48 -3.22 -0.35", "S -5.82 -3.28 -0.35", "S -5.82 0.71 2.72", "S -2.48 0.70 2.75", "S 0.97 1.72 -0.45", "S -5.80 -2.27 2.78", "S 4.33 1.73 -0.43", "S 5.92 0.27 -2.75", "S -7.57 -0.72 0.48", "S -2.52 -2.29 2.84", "S -0.83 -0.75 0.55", "S 2.67 -0.73 0.52"], "next_states_found": [{"higher_by_eV": {"HSE06": 0.24}, "net_spin_μB": 0, "structure": "One N lies 0.31 Å inwards and 0.34 Å sideways from a site of S, with 3 Ti at 1.74, 2.01 and 2.37 Å. From it, that site's other neighbours are 1 Ti at 3.21 Å. Of the host's atoms, these have drawn together: S–S from 3.40 to 2.28 Å, Ti–Ti from 3.40 to 2.91 Å and Ti–Ti from 4.02 to 3.33 Å. Of the host's atoms, these have drawn apart: S–Ti from 2.47 to 3.24 Å, S–Ti from 2.47 to 3.42 Å and S–Ti from 2.47 to 3.97 Å."}, {"higher_by_eV": {"HSE06": 0.29}, "net_spin_μB": 0, "structure": "One N lies 0.30 Å inwards and 0.35 Å sideways from a site of S, with 3 Ti at 1.74, 2.02 and 2.35 Å. From it, that site's other neighbours are 1 Ti at 3.22 Å. Of the host's atoms, these have drawn together: Ti–Ti from 3.40 to 2.91 Å and Ti–Ti from 4.02 to 3.31 Å. Of the host's atoms, these have drawn apart: S–Ti from 2.47 to 3.83 Å and S–Ti from 2.47 to 3.91 Å."}]}, {"charge": 0, "method": "HSE06", "net_spin_μB": 1, "structure": "One N lies 0.31 Å inwards and 0.35 Å sideways from a site of S, with 3 Ti at 1.75, 2.01 and 2.34 Å. From it, that site's other neighbours are 1 Ti at 3.24 Å. Of the host's atoms, these have drawn together: Ti–Ti from 3.40 to 2.92 Å, Ti–Ti from 4.02 to 3.32 Å and Ti–Ti from 4.02 to 3.66 Å. Of the host's atoms, these have drawn apart: S–Ti from 2.47 to 3.30 Å and S–Ti from 2.47 to 3.45 Å.", "largest_moments_μB": ["S 0.40", "S 0.39", "Ti 0.06"], "Bader_charges_e": ["N -1.35"], "one_electron_levels_in_the_gap_eV": {"HSE06": ["0.89: down, empty, 86% on S, 14% on Ti"], "r²SCAN+rVV10 with spin–orbit coupling": ["0.38: empty"]}, "nearest_atoms": ["N 0.00 0.00 0.12", "Ti 1.40 0.20 -0.90", "Ti -1.50 0.19 -1.20", "Ti 0.13 -2.09 1.15", "Ti 0.15 3.00 1.34", "S -1.61 -2.27 -0.50", "S 1.90 -2.23 -0.51", "S 0.17 -0.73 -2.84", "S 0.17 1.28 -2.66", "S 1.80 2.81 -0.39", "S -1.52 2.85 -0.37", "S 1.83 -1.10 2.69", "S -1.53 -1.13 2.72", "S -1.49 1.83 2.75", "S 1.79 1.84 2.77", "S -3.26 0.30 0.46", "S 3.53 0.32 0.39"], "next_states_found": [{"higher_by_eV": {"HSE06": 0.26}, "net_spin_μB": 1, "structure": "One Ti lies 0.47 Å inwards and 0.97 Å sideways from a site of Ti, with 1 N at 1.77 Å, 4 S at 2.33 (×2), 2.55 and 2.57 Å and 4 Ti at 3.10 (×2) and 3.53 (×2) Å. From it, that site's other neighbours are 3 S at 3.42 (×2) and 3.69 Å. One N lies 0.38 Å inwards from a site of S, with 3 Ti at 1.77 and 2.09 (×2) Å. From it, that site's other neighbours are 1 Ti at 2.81 Å. Those two sites are 2.66 Å apart."}, {"higher_by_eV": {"HSE06": 0.51}, "net_spin_μB": 1, "structure": "One S lies 0.62 Å outwards and 0.96 Å sideways from a site of S, with 2 S at 2.03 and 2.06 Å and 1 Ti at 2.56 Å. From it, that site's other neighbours are 1 Ti at 4.09 Å. One N lies 0.32 Å inwards and 0.36 Å sideways from a site of S, with 3 Ti at 1.76, 2.00 and 2.31 Å. From it, that site's other neighbours are 1 Ti at 3.26 Å. One S lies 1.57 Å outwards and 0.97 Å sideways from a site of S, with 2 S at 2.06 Å. From it, that site's other neighbours are 2 Ti at 3.42 and 4.09 Å. Of the host's atoms, these have drawn together: Ti–Ti from 3.40 to 2.92 Å, Ti–Ti from 4.02 to 3.32 Å and Ti–Ti from 4.02 to 3.63 Å. Of the host's atoms, these have drawn apart: S–Ti from 2.47 to 2.95 Å."}]}, {"charge": -1, "method": "HSE06", "net_spin_μB": 0, "structure": "One Ti lies 0.43 Å inwards and 1.00 Å sideways from a site of Ti, with 1 N at 1.80 Å, 4 S at 2.35 (×2) and 2.49 (×2) Å and 4 Ti at 3.11 (×2) and 3.57 (×2) Å. From it, that site's other neighbours are 3 S at 3.52 (×2) and 3.70 Å. One N lies 0.35 Å inwards and 0.09 Å sideways from a site of S, with 4 Ti at 1.80, 2.09 (×2) and 2.68 Å. Those two sites are 2.66 Å apart.", "Bader_charges_e": ["Ti +1.93", "N -1.47"], "one_electron_levels_in_the_gap_eV": {"HSE06": [], "r²SCAN+rVV10 with spin–orbit coupling": ["0.14 (×2): filled"]}, "charge_correction_eV": 0.73, "nearest_atoms": ["Ti 0.00 0.79 0.94", "N 0.00 -0.79 0.11", "Ti 1.61 -0.74 -1.23", "Ti -1.61 -0.74 -1.23", "S 1.68 1.77 -0.38", "S -1.68 1.77 -0.38", "S 1.66 0.77 2.80", "S -1.66 0.77 2.80", "Ti 0.00 -3.21 1.27", "S 0.00 4.46 0.43", "S -2.00 2.75 3.08", "S 2.00 2.75 3.09", "S 1.70 -3.23 -0.43", "S -1.70 -3.23 -0.43", "S 0.00 -1.74 -2.82", "S 0.00 0.28 -2.81", "S 1.68 -2.18 2.80", "S -1.68 -2.18 2.80", "S 3.39 -0.74 0.46", "S -3.39 -0.74 0.46", "Ti 3.39 1.80 1.42", "Ti -3.39 1.80 1.42"], "next_states_found": [{"higher_by_eV": {"HSE06": 0.02}, "net_spin_μB": 0, "structure": "One N lies 0.25 Å inwards and 0.28 Å sideways from a site of S, with 3 Ti at 1.85 (×2) and 2.34 Å. From it, that site's other neighbours are 1 Ti at 3.16 Å. Of the host's atoms, these have drawn together: Ti–Ti from 3.40 to 2.87 Å, Ti–Ti from 4.02 to 3.45 Å and Ti–Ti from 4.02 to 3.47 Å. Of the host's atoms, these have drawn apart: S–Ti from 2.47 to 3.42 Å and S–Ti from 2.47 to 3.43 Å."}, {"higher_by_eV": {"HSE06": 0.03}, "net_spin_μB": 0, "structure": "One N lies 0.33 Å inwards and 0.36 Å sideways from a site of S, with 3 Ti at 1.82, 1.92 and 2.29 Å. From it, that site's other neighbours are 1 Ti at 3.29 Å. Of the host's atoms, these have drawn together: Ti–Ti from 3.40 to 2.92 Å, Ti–Ti from 4.02 to 3.37 Å and Ti–Ti from 4.02 to 3.55 Å. Of the host's atoms, these have drawn apart: S–Ti from 2.47 to 3.60 Å."}]}], "lowest_neutral_shapes_of_the_search": [{"method": "r²SCAN+rVV10, roughly, in the small cell", "above_the_lowest_eV": 0.0, "net_spin_μB": 1, "structure": "One N lies 0.32 Å inwards and 0.24 Å sideways from a site of S, with 3 Ti at 1.79, 1.98 and 2.48 Å. From it, that site's other neighbours are 1 Ti at 3.04 Å. Of the host's atoms, these have drawn together: Ti–Ti from 3.40 to 2.93 Å and Ti–Ti from 4.03 to 3.43 Å. Of the host's atoms, these have drawn apart: S–Ti from 2.49 to 2.98 Å and S–Ti from 2.49 to 3.44 Å."}, {"method": "r²SCAN+rVV10, roughly, in the small cell", "above_the_lowest_eV": 0.03, "net_spin_μB": 1, "structure": "One N lies 0.29 Å inwards from a site of S, with 3 Ti at 1.85 (×2) and 2.72 Å. From it, that site's other neighbours are 1 Ti at 2.78 Å. Of the host's atoms, these have drawn together: Ti–Ti from 3.40 to 2.88 Å, Ti–Ti from 4.03 to 3.66 Å and Ti–Ti from 4.03 to 3.67 Å. Of the host's atoms, these have drawn apart: S–Ti from 2.49 to 3.27 Å and S–Ti from 2.49 to 3.29 Å."}, {"method": "r²SCAN+rVV10, roughly, in the small cell", "above_the_lowest_eV": 0.27, "net_spin_μB": 1, "structure": "One Ti lies 0.42 Å inwards and 1.03 Å sideways from a site of Ti, with 1 N at 1.80 Å, 4 S at 2.34 (×2), 2.52 and 2.58 Å and 4 Ti at 3.12 (×2), 3.53 and 3.55 Å. From it, that site's other neighbours are 3 S at 3.25, 3.40 and 3.71 Å. One N lies 0.34 Å inwards and 0.12 Å sideways from a site of S, with 4 Ti at 1.80, 2.12 (×2) and 2.64 Å. Those two sites are 2.66 Å apart."}], "run_times": ["r²SCAN+rVV10 single point in our DFT code (64 atoms): 19 s on 4 vCPUs (AMD EPYC).", "r²SCAN+rVV10 rough relaxations of the search, up to eight in turn, in our DFT code, 19 runs (64 atoms): 122 to 3,250 s each on 4 vCPUs (AMD EPYC, Intel Xeon).", "relaxations with a learned potential, and not DFT (64 atoms): 11 s on one shared H100.", "relaxations with the learned potential PET-MAD, and not DFT (64 atoms): 264 s on 16 vCPUs (AMD EPYC).", "r²SCAN+rVV10 single point in our DFT code, 4 runs (192 atoms): 86 to 473 s each on 16 vCPUs (AMD EPYC, AMD EPYC 9R45, Intel Xeon).", "r²SCAN+rVV10 relaxation in our DFT code, 18 runs (192 atoms): 191 to 2,978 s each on 16 vCPUs (AMD EPYC, Intel Xeon).", "HSE06 single point in our DFT code (192 atoms): 16 s on one H200.", "HSE06 relaxation in our DFT code, 13 runs (192 atoms): 19 to 107 s each on one H100.", "HSE06 search for a lower electronic state in our DFT code, 4 runs (192 atoms): 61 to 85 s each on one H100.", "r²SCAN+rVV10 search for a lower electronic state in our DFT code, in which at least one calculation stopped for want of memory, 4 runs (192 atoms): 258 to 947 s each on 16 vCPUs (AMD EPYC, Intel Xeon).", "r²SCAN+rVV10 search for a lower electronic state in our DFT code, 4 runs (192 atoms): 32 to 47 s each on one H100.", "screened hybrid single point in our DFT code (192 atoms): 53 s on one H100.", "screened hybrid single point with a search for a lower electronic state in our DFT code, 3 runs (192 atoms): 76 to 170 s each on one H100.", "rev-vdW-DF2 single point in our DFT code (192 atoms): 164 s on 16 vCPUs (AMD EPYC 9755).", "rev-vdW-DF2 relaxation with a search for a lower electronic state in our DFT code, 3 runs (192 atoms): 295 to 1,907 s each on 16 vCPUs (AMD EPYC 9755, Intel Xeon).", "r²SCAN+rVV10 spin–orbit single point in our DFT code (192 atoms): 19 s on one H100.", "r²SCAN+rVV10 spin–orbit single point with a search for a lower electronic state in our DFT code, 3 runs (192 atoms): 35 to 67 s each on one H100.", "r²SCAN+rVV10 search for a lower electronic state in our DFT code (192 atoms): 1,264 s on 16 vCPUs (Intel Xeon).", "r²SCAN+rVV10 single point in our DFT code, in which at least one calculation stopped for want of memory (192 atoms): 582 s on 16 vCPUs (Intel Xeon).", "r²SCAN+rVV10 single point in our DFT code (192 atoms): 14 s on one H100."]}